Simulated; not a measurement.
{"formula": "Zr4O5N2", "space_group": "I4cm", "property": "infrared spectrum", "method": {"name": "r²SCAN, from the harmonic vibrations at Γ and the Born charges", "program": "dft", "known_error": "In our tests of r²SCAN on 200 measured infrared and Raman lines of 41 crystals, half of the frequencies were within 1.6% and nine in ten within 7%, soft ones worst, but no intensity was compared with a measurement."}, "notes": ["By symmetry, the optical modes are 13B1 + 18B2, seen in Raman spectra alone; 18A1 + 33E, seen in both Raman and infrared spectra; and 14A2, seen in neither.", "Only a few kinds of bond are examined in naming a mode's motion, so it may also stretch others.", "The lines are at their harmonic, transverse frequencies. Stability away from Γ wasn't calculated. Intensities are areas, averaged over directions and for a mole of the formula as it's written. A relative one has the largest as 100, and is null where symmetry forbids the line. Brackets give the direction of the field that is absorbed. Only the main shares of the kinetic energy are given.", "The remaining notes are on the crystal's structure and ground state.", "The gap in r²SCAN is typically 20 to 30% too narrow, by our tests."], "caution": "The crystal's structure or ground state is in some doubt; see the notes after the results.", "structure": {"cell": {"a": 10.21, "c": 10.089}, "sites": [["Zr", "4a", 0, 0, 0], ["Zr", "4b", 0.5, 0, 0.0346], ["Zr", "8c", 0.229, 0.729, 0.0233], ["Zr", "16d", 0.0297, 0.2443, 0.2508], ["O", "8c", 0.122, 0.622, 0.1802], ["O", "16d", 0.1036, 0.137, 0.6262], ["O", "16d", 0.1169, 0.1495, 0.8808], ["N", "8c", 0.1105, 0.6105, 0.8914], ["N", "8c", 0.1365, 0.6365, 0.6127]], "relaxed_in": "r²SCAN", "starting_structure": "a calculated one from the Materials Project"}, "values": {"infrared_active_lines": 51, "strongest_line_cm-1": 369, "its_intensity_km_per_mol": 2783, "total_intensity_km_per_mol": 16409, "highest_polar_longitudinal_frequency_cm-1": 749, "lines": [{"frequency_cm-1": 129, "symmetry": "B2", "relative_intensity": null, "raman_active": true, "kinetic_energy": "Zr 59%, O 40%"}, {"frequency_cm-1": 131, "symmetry": "A2", "relative_intensity": null, "raman_active": false, "kinetic_energy": "Zr 98%"}, {"frequency_cm-1": 134, "symmetry": "E (⊥ c)", "relative_intensity": 5, "raman_active": true, "kinetic_energy": "Zr 96%"}, {"frequency_cm-1": 136, "symmetry": "A2", "relative_intensity": null, "raman_active": false, "kinetic_energy": "Zr 98%"}, {"frequency_cm-1": 136, "symmetry": "B1", "relative_intensity": null, "raman_active": true, "kinetic_energy": "Zr 89%"}, {"frequency_cm-1": 136, "symmetry": "E (⊥ c)", "relative_intensity": 0, "raman_active": true, "kinetic_energy": "Zr 95%"}, {"frequency_cm-1": 138, "symmetry": "B1", "relative_intensity": null, "raman_active": true, "kinetic_energy": "Zr 71%, O 29%"}, {"frequency_cm-1": 140, "symmetry": "B2", "relative_intensity": null, "raman_active": true, "kinetic_energy": "Zr 89%"}, {"frequency_cm-1": 143, "symmetry": "A1 (∥ c)", "relative_intensity": 0, "raman_active": true, "kinetic_energy": "Zr 87%"}, {"frequency_cm-1": 148, "symmetry": "E (⊥ c)", "relative_intensity": 2, "raman_active": true, "kinetic_energy": "Zr 89%"}, {"frequency_cm-1": 150, "symmetry": "B2", "relative_intensity": null, "raman_active": true, "kinetic_energy": "Zr 93%"}, {"frequency_cm-1": 150, "symmetry": "E (⊥ c)", "relative_intensity": 0, "raman_active": true, "kinetic_energy": "Zr 97%"}, {"frequency_cm-1": 160, "symmetry": "A1 (∥ c)", "relative_intensity": 0, "raman_active": true, "kinetic_energy": "Zr 94%"}, {"frequency_cm-1": 163, "symmetry": "A2", "relative_intensity": null, "raman_active": false, "kinetic_energy": "Zr 95%"}, {"frequency_cm-1": 168, "symmetry": "B1", "relative_intensity": null, "raman_active": true, "kinetic_energy": "Zr 90%"}, {"frequency_cm-1": 171, "symmetry": "E (⊥ c)", "relative_intensity": 0, "raman_active": true, "kinetic_energy": "Zr 96%"}, {"frequency_cm-1": 182, "symmetry": "E (⊥ c)", "relative_intensity": 2, "raman_active": true, "kinetic_energy": "Zr 93%"}, {"frequency_cm-1": 186, "symmetry": "E (⊥ c)", "relative_intensity": 8, "raman_active": true, "kinetic_energy": "Zr 86%"}, {"frequency_cm-1": 188, "symmetry": "B1", "relative_intensity": null, "raman_active": true, "kinetic_energy": "Zr 63%, O 35%"}, {"frequency_cm-1": 199, "symmetry": "A1 (∥ c)", "relative_intensity": 2, "raman_active": true, "kinetic_energy": "Zr 89%"}, {"frequency_cm-1": 209, "symmetry": "E (⊥ c)", "relative_intensity": 2, "raman_active": true, "kinetic_energy": "Zr 90%"}, {"frequency_cm-1": 215, "symmetry": "B2", "relative_intensity": null, "raman_active": true, "kinetic_energy": "O 50%, Zr 48%"}, {"frequency_cm-1": 220, "symmetry": "A1 (∥ c)", "relative_intensity": 3, "raman_active": true, "kinetic_energy": "Zr 83%"}, {"frequency_cm-1": 234, "symmetry": "B2", "relative_intensity": null, "raman_active": true, "kinetic_energy": "O 61%, Zr 37%", "motion": "stretches Zr–O"}, {"frequency_cm-1": 237, "symmetry": "E (⊥ c)", "relative_intensity": 11, "raman_active": true, "kinetic_energy": "Zr 68%, O 31%"}, {"frequency_cm-1": 241, "symmetry": "A2", "relative_intensity": null, "raman_active": false, "kinetic_energy": "Zr 78%"}, {"frequency_cm-1": 253, "symmetry": "B2", "relative_intensity": null, "raman_active": true, "kinetic_energy": "Zr 71%, O 26%"}, {"frequency_cm-1": 254, "symmetry": "B1", "relative_intensity": null, "raman_active": true, "kinetic_energy": "Zr 63%, O 36%"}, {"frequency_cm-1": 257, "symmetry": "E (⊥ c)", "relative_intensity": 18, "raman_active": true, "kinetic_energy": "Zr 53%, O 45%"}, {"frequency_cm-1": 263, "symmetry": "A1 (∥ c)", "relative_intensity": 6, "raman_active": true, "kinetic_energy": "Zr 74%, O 25%"}, {"frequency_cm-1": 270, "symmetry": "A2", "relative_intensity": null, "raman_active": false, "kinetic_energy": "Zr 82%, O 16%"}, {"frequency_cm-1": 271, "symmetry": "E (⊥ c)", "relative_intensity": 2, "raman_active": true, "kinetic_energy": "Zr 78%, O 18%"}, {"frequency_cm-1": 278, "symmetry": "B2", "relative_intensity": null, "raman_active": true, "kinetic_energy": "Zr 57%, O 42%"}, {"frequency_cm-1": 280, "symmetry": "E (⊥ c)", "relative_intensity": 42, "raman_active": true, "kinetic_energy": "O 53%, Zr 42%"}, {"frequency_cm-1": 287, "symmetry": "A1 (∥ c)", "relative_intensity": 48, "raman_active": true, "kinetic_energy": "O 79%, Zr 21%", "motion": "stretches Zr–O"}, {"frequency_cm-1": 291, "symmetry": "A2", "relative_intensity": null, "raman_active": false, "kinetic_energy": "O 74%, Zr 19%", "motion": "stretches Zr–O"}, {"frequency_cm-1": 297, "symmetry": "E (⊥ c)", "relative_intensity": 0, "raman_active": true, "kinetic_energy": "O 67%, Zr 27%", "motion": "stretches Zr–O"}, {"frequency_cm-1": 298, "symmetry": "B2", "relative_intensity": null, "raman_active": true, "kinetic_energy": "Zr 63%, O 34%"}, {"frequency_cm-1": 299, "symmetry": "E (⊥ c)", "relative_intensity": 45, "raman_active": true, "kinetic_energy": "O 63%, Zr 33%", "motion": "stretches Zr–O"}, {"frequency_cm-1": 325, "symmetry": "B2", "relative_intensity": null, "raman_active": true, "kinetic_energy": "O 52%, Zr 42%"}, {"frequency_cm-1": 325, "symmetry": "A1 (∥ c)", "relative_intensity": 54, "raman_active": true, "kinetic_energy": "O 69%, Zr 26%", "motion": "stretches Zr–O"}, {"frequency_cm-1": 335, "symmetry": "E (⊥ c)", "relative_intensity": 17, "raman_active": true, "kinetic_energy": "O 72%, Zr 20%", "motion": "stretches Zr–O"}, {"frequency_cm-1": 341, "symmetry": "E (⊥ c)", "relative_intensity": 31, "raman_active": true, "kinetic_energy": "O 68%, Zr 21%", "motion": "stretches Zr–O"}, {"frequency_cm-1": 344, "symmetry": "A1 (∥ c)", "relative_intensity": 1, "raman_active": true, "kinetic_energy": "O 64%, Zr 33%", "motion": "stretches Zr–O"}, {"frequency_cm-1": 347, "symmetry": "A1 (∥ c)", "relative_intensity": 15, "raman_active": true, "kinetic_energy": "Zr 54%, O 38%"}, {"frequency_cm-1": 359, "symmetry": "B1", "relative_intensity": null, "raman_active": true, "kinetic_energy": "O 67%, Zr 17%, N 16%", "motion": "stretches Zr–O"}, {"frequency_cm-1": 361, "symmetry": "E (⊥ c)", "relative_intensity": 19, "raman_active": true, "kinetic_energy": "Zr 73%, O 24%"}, {"frequency_cm-1": 361, "symmetry": "B2", "relative_intensity": null, "raman_active": true, "kinetic_energy": "O 76%, Zr 17%", "motion": "stretches Zr–O"}, {"frequency_cm-1": 361, "symmetry": "A1 (∥ c)", "relative_intensity": 1, "raman_active": true, "kinetic_energy": "O 59%, Zr 34%"}, {"frequency_cm-1": 362, "symmetry": "A2", "relative_intensity": null, "raman_active": false, "kinetic_energy": "O 86%", "motion": "stretches Zr–O"}, {"frequency_cm-1": 369, "symmetry": "E (⊥ c)", "relative_intensity": 100, "raman_active": true, "kinetic_energy": "O 60%, Zr 23%, N 17%", "motion": "stretches Zr–O"}, {"frequency_cm-1": 369, "symmetry": "B1", "relative_intensity": null, "raman_active": true, "kinetic_energy": "N 52%, O 42%", "motion": "stretches Zr–N and Zr–O"}, {"frequency_cm-1": 372, "symmetry": "A2", "relative_intensity": null, "raman_active": false, "kinetic_energy": "O 72%, N 22%", "motion": "stretches Zr–O"}, {"frequency_cm-1": 396, "symmetry": "E (⊥ c)", "relative_intensity": 48, "raman_active": true, "kinetic_energy": "O 65%, N 29%"}, {"frequency_cm-1": 399, "symmetry": "A1 (∥ c)", "relative_intensity": 34, "raman_active": true, "kinetic_energy": "O 67%, N 22%", "motion": "stretches Zr–O"}, {"frequency_cm-1": 408, "symmetry": "E (⊥ c)", "relative_intensity": 8, "raman_active": true, "kinetic_energy": "O 53%, N 42%"}, {"frequency_cm-1": 416, "symmetry": "B2", "relative_intensity": null, "raman_active": true, "kinetic_energy": "N 69%, O 27%", "motion": "stretches Zr–N"}, {"frequency_cm-1": 428, "symmetry": "B1", "relative_intensity": null, "raman_active": true, "kinetic_energy": "O 90%", "motion": "stretches Zr–O"}, {"frequency_cm-1": 439, "symmetry": "E (⊥ c)", "relative_intensity": 2, "raman_active": true, "kinetic_energy": "O 82%, N 16%", "motion": "stretches Zr–O"}, {"frequency_cm-1": 451, "symmetry": "A2", "relative_intensity": null, "raman_active": false, "kinetic_energy": "O 51%, N 48%"}, {"frequency_cm-1": 451, "symmetry": "A1 (∥ c)", "relative_intensity": 3, "raman_active": true, "kinetic_energy": "O 88%", "motion": "stretches Zr–O"}, {"frequency_cm-1": 454, "symmetry": "E (⊥ c)", "relative_intensity": 0, "raman_active": true, "kinetic_energy": "O 65%, N 33%", "motion": "stretches Zr–O"}, {"frequency_cm-1": 458, "symmetry": "B1", "relative_intensity": null, "raman_active": true, "kinetic_energy": "O 85%", "motion": "stretches Zr–O"}, {"frequency_cm-1": 463, "symmetry": "A1 (∥ c)", "relative_intensity": 19, "raman_active": true, "kinetic_energy": "N 67%, O 28%", "motion": "stretches Zr–N"}, {"frequency_cm-1": 479, "symmetry": "E (⊥ c)", "relative_intensity": 7, "raman_active": true, "kinetic_energy": "O 73%, N 25%", "motion": "stretches Zr–O"}, {"frequency_cm-1": 483, "symmetry": "B2", "relative_intensity": null, "raman_active": true, "kinetic_energy": "O 62%, N 36%"}, {"frequency_cm-1": 485, "symmetry": "E (⊥ c)", "relative_intensity": 0, "raman_active": true, "kinetic_energy": "O 67%, N 30%", "motion": "stretches Zr–O"}, {"frequency_cm-1": 487, "symmetry": "A2", "relative_intensity": null, "raman_active": false, "kinetic_energy": "O 71%, N 27%", "motion": "stretches Zr–O"}, {"frequency_cm-1": 488, "symmetry": "B1", "relative_intensity": null, "raman_active": true, "kinetic_energy": "N 53%, O 46%"}, {"frequency_cm-1": 512, "symmetry": "B2", "relative_intensity": null, "raman_active": true, "kinetic_energy": "O 75%, N 22%", "motion": "stretches Zr–O"}, {"frequency_cm-1": 513, "symmetry": "E (⊥ c)", "relative_intensity": 4, "raman_active": true, "kinetic_energy": "N 57%, O 43%", "motion": "stretches Zr–N and Zr–O"}, {"frequency_cm-1": 519, "symmetry": "A2", "relative_intensity": null, "raman_active": false, "kinetic_energy": "O 75%, N 20%", "motion": "stretches Zr–O"}, {"frequency_cm-1": 526, "symmetry": "E (⊥ c)", "relative_intensity": 0, "raman_active": true, "kinetic_energy": "O 55%, N 43%"}, {"frequency_cm-1": 540, "symmetry": "B1", "relative_intensity": null, "raman_active": true, "kinetic_energy": "O 98%", "motion": "stretches Zr–O"}, {"frequency_cm-1": 547, "symmetry": "E (⊥ c)", "relative_intensity": 7, "raman_active": true, "kinetic_energy": "O 69%, N 30%", "motion": "stretches Zr–O"}, {"frequency_cm-1": 550, "symmetry": "B1", "relative_intensity": null, "raman_active": true, "kinetic_energy": "O 87%", "motion": "stretches Zr–O"}, {"frequency_cm-1": 553, "symmetry": "A1 (∥ c)", "relative_intensity": 1, "raman_active": true, "kinetic_energy": "N 73%, O 25%", "motion": "stretches Zr–N"}, {"frequency_cm-1": 566, "symmetry": "B2", "relative_intensity": null, "raman_active": true, "kinetic_energy": "O 84%", "motion": "stretches Zr–O"}, {"frequency_cm-1": 579, "symmetry": "E (⊥ c)", "relative_intensity": 4, "raman_active": true, "kinetic_energy": "O 81%, N 17%", "motion": "stretches Zr–O"}, {"frequency_cm-1": 587, "symmetry": "A2", "relative_intensity": null, "raman_active": false, "kinetic_energy": "O 83%", "motion": "stretches Zr–O"}, {"frequency_cm-1": 592, "symmetry": "E (⊥ c)", "relative_intensity": 1, "raman_active": true, "kinetic_energy": "O 61%, N 37%"}, {"frequency_cm-1": 595, "symmetry": "A1 (∥ c)", "relative_intensity": 3, "raman_active": true, "kinetic_energy": "O 52%, N 47%", "motion": "stretches Zr–N and Zr–O"}, {"frequency_cm-1": 597, "symmetry": "B2", "relative_intensity": null, "raman_active": true, "kinetic_energy": "O 76%, N 23%", "motion": "stretches Zr–O"}, {"frequency_cm-1": 606, "symmetry": "E (⊥ c)", "relative_intensity": 0, "raman_active": true, "kinetic_energy": "O 93%", "motion": "stretches Zr–O"}, {"frequency_cm-1": 635, "symmetry": "B2", "relative_intensity": null, "raman_active": true, "kinetic_energy": "N 78%, O 18%", "motion": "stretches Zr–N"}, {"frequency_cm-1": 648, "symmetry": "A2", "relative_intensity": null, "raman_active": false, "kinetic_energy": "O 74%, N 20%", "motion": "stretches Zr–O"}, {"frequency_cm-1": 648, "symmetry": "E (⊥ c)", "relative_intensity": 1, "raman_active": true, "kinetic_energy": "N 57%, O 39%", "motion": "stretches Zr–N and Zr–O"}, {"frequency_cm-1": 671, "symmetry": "A1 (∥ c)", "relative_intensity": 0, "raman_active": true, "kinetic_energy": "O 92%", "motion": "stretches Zr–O"}, {"frequency_cm-1": 690, "symmetry": "A2", "relative_intensity": null, "raman_active": false, "kinetic_energy": "O 76%, N 21%", "motion": "stretches Zr–O"}, {"frequency_cm-1": 697, "symmetry": "E (⊥ c)", "relative_intensity": 7, "raman_active": true, "kinetic_energy": "O 48%, N 47%", "motion": "stretches Zr–N and Zr–O"}, {"frequency_cm-1": 699, "symmetry": "A1 (∥ c)", "relative_intensity": 0, "raman_active": true, "kinetic_energy": "N 54%, O 45%", "motion": "stretches Zr–N and Zr–O"}, {"frequency_cm-1": 702, "symmetry": "B1", "relative_intensity": null, "raman_active": true, "kinetic_energy": "O 66%, N 33%", "motion": "stretches Zr–O"}, {"frequency_cm-1": 707, "symmetry": "B2", "relative_intensity": null, "raman_active": true, "kinetic_energy": "O 54%, N 42%", "motion": "stretches Zr–O and Zr–N"}, {"frequency_cm-1": 711, "symmetry": "E (⊥ c)", "relative_intensity": 3, "raman_active": true, "kinetic_energy": "N 54%, O 43%", "motion": "stretches Zr–N and Zr–O"}, {"frequency_cm-1": 748, "symmetry": "A1 (∥ c)", "relative_intensity": 0, "raman_active": true, "kinetic_energy": "N 85%", "motion": "stretches Zr–N"}, {"frequency_cm-1": 762, "symmetry": "B2", "relative_intensity": null, "raman_active": true, "kinetic_energy": "N 88%", "motion": "stretches Zr–N"}]}, "ground_state": {"method": "r²SCAN", "program": "dft", "energy_above_hull_meV_per_atom": 1, "magnetic_order": "none"}, "notes_on_the_results": {"notes": ["The Born charges, as means over directions and each element's atoms, are 5.27 for Zr, −2.77 for O and −3.62 for N. A line's dipole needn't follow from the mean Born charges, since their principal values run from 4.08 to 6.68 for Zr, from −3.32 to −2.22 for O and from −4.57 to −2.83 for N.", "The remaining notes are on the crystal's structure and ground state.", "Learned potentials relaxed some other structures of this formula and put them higher, and DFT didn't calculate them, so one may still be lower."]}, "run_times": {"this_property": ["r²SCAN DFPT Γ-point phonons, permittivity and Born charges with their ground state (44 atoms, 3×3×3 k-mesh, further k-points of its own for the field's response): 6.0 min on 4 vCPUs (AMD EPYC 9R45)."]}}